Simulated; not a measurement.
{"formula": "YZnF6", "space_group": "Fm-3m", "property": "electric field gradients and quadrupole couplings", "method": {"name": "r²SCAN", "program": "our DFT code", "known_error": "In our tests on 74 crystals, none a known magnet or with a U, 83 quadrupole couplings lay typically 10% from the measured ones, but small ones can be far off, and in four salts with nearly degenerate d orbitals Fe's Mössbauer splittings were mostly 1.6 to 3 times too large."}, "notes": ["The gradients are for atoms at rest. Vzz is the tensor's principal value of largest size.", "The gradients are those of the magnetic state, whose order, uneven filling of the orbitals or slight distortion can give a site a gradient or an asymmetry that the structure's symmetry forbids. Where it makes a site's atoms differ, the largest is given.", "The remaining notes are on the crystal's structure and ground state.", "Without a U, r²SCAN can turn an insulating oxide or halide with moments into a metal.", "r²SCAN can give a metal moments that are too large, or that the real one lacks, and can choose the wrong order."], "caution": "The crystal's structure or ground state is in some doubt; see the notes after the results.", "values": {"sites": {"Y": {"Vzz_1e21_V_per_m2": 0.0}, "Zn": {"Vzz_1e21_V_per_m2": 0.0}, "F": {"Vzz_1e21_V_per_m2": 14.4, "asymmetry": 0.0, "Vzz_axis": "along ⟨100⟩ (towards a neighbouring Zn)"}}}, "structure": {"cell": {"a": 8.16}, "sites": [["Y", "4a", 0, 0, 0], ["Zn", "4b", 0.5, 0.5, 0.5], ["F", "24e", 0.2646, 0, 0]], "relaxed_in": "r²SCAN", "starting_structure": "a calculated one from the Alexandria database"}, "ground_state": {"method": "r²SCAN", "program": "our DFT code", "energy_above_hull_meV_per_atom": 154, "magnetic_order": "ferromagnetic", "kind_of_order_is_decided_in_this_method": false}, "repeats": [{"of": "a calculation of field gradients", "report": ["Electric field gradients at F, by VASP in r²SCAN, for the crystal at rest. Vzz is the tensor's principal value of largest size, in 10²¹ V/m², and η its asymmetry. Every atom is held where it was in our DFT code's calculation of the field gradients.", "F: Vzz = +14.8 along ⟨100⟩ (towards a neighbouring Zn) and η = 0.", "Among this site's atoms, Vzz lies along 3 different directions.", "Vzz at other sites: Y 0 by symmetry, Zn 0 by symmetry.", "In our tests in r²SCAN, gradients of over 10²¹ V/m² differed between the two codes by 2.5% in the median, and by 14% or more at one site in ten.", "The number of sites follows from the structure, which the repeat holds, so it isn't checked."]}], "notes_on_the_results": {"notes": ["Among the atoms of F, Vzz lies along 3 different directions.", "By Löwdin's projections, F's p orbital along the axis of Vzz holds 1.75 electrons, and the two across it 1.94 each on average. These counts move charge from anions to cations, so they compare only between sites with like neighbours, and to about 0.03 electron. In our tests an imbalance of under 0.2 electron followed the gradient poorly.", "The remaining notes are on the crystal's structure and ground state.", "The magnetic order is undecided, since the lowest states are too close to rank with confidence.", "The Zn ions lie on a symmetry axis and, by a rough count from the net moment, may have their d level partly filled. Uniform strains that split it led to no clearly lower state, but no run started from a Jahn–Teller distortion that alternates from ion to ion. So r²SCAN could have missed a gap that needs such a distortion, or an order of the orbitals or charges."]}, "run_times": {"this_property": ["Our DFT code, r²SCAN single point with electric field gradients (8 atoms, 14×14×14 k-mesh, spin-polarised): 15 s on 16 vCPUs (Intel Xeon).", "Our DFT code, r²SCAN single point with electric field gradients (8 atoms, 11×11×11 k-mesh, spin-polarised): 39 s on 4 vCPUs (Intel Xeon).", "Our DFT code, r²SCAN single point (8 atoms, 1,024 k-points, spin-polarised): 35 s on 4 vCPUs (Intel Xeon).", "Together these used 8.9 vCPU-minutes."]}}